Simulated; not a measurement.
{"formula": "Zr3Cu3O", "space_group": "Fd-3m", "property": "Bader charges", "method": {"name": "r²SCAN, with Bader's analysis of the density", "program": "our DFT code", "known_error": "In our tests on over 100 crystals, our DFT code's and VASP's mean charges of an element differed by 0.01 e in the median, and by about 0.3 e at most, in perchlorates, where our DFT code's match a calculation with all the electrons."}, "notes": ["Sites are numbered by element in the order of the structure's list, and are given only where an element's atoms differ by 0.05 e or more.", "A Bader charge is not an oxidation state: in a salt it's usually smaller, and in an alloy it also counts how the atoms share the space.", "Our own script averages the atoms' charges, and gives any maximum of the density on a bond between two like atoms of a non-metal or metalloid to those atoms.", "Electrons between the atoms, as in an electride, count as an atom's unless the density has a maximum there.", "The remaining notes are on the crystal's structure and ground state.", "r²SCAN binds monovalent Cu in oxides too weakly against divalent Cu and the metal, by about 0.1 eV for each Cu atom in our test against measurement. So it makes Cu₂O unstable against CuO and Cu, though the real one is stable."], "values": {"mean_charges_e": {"Zr": 1.29, "Cu": -0.78, "O": -1.52}, "charges_of_unlike_sites_e": {"Cu1": -0.61, "Cu2": -0.86}, "mean_basin_volumes_Å3": {"Zr": 15.3, "Cu": 15.8, "O": 10.1}}, "structure": {"origin_choice": 2, "cell": {"a": 11.831}, "sites": [["Zr", "48f", 0.4297, 0.125, 0.125], ["Cu", "16c", 0, 0, 0], ["Cu", "32e", 0.2055, 0.2055, 0.2055], ["O", "16d", 0.5, 0.5, 0.5]], "relaxed_in": "r²SCAN", "starting_structure": "a calculated one from the Alexandria database"}, "ground_state": {"method": "r²SCAN", "program": "our DFT code", "energy_above_hull_meV_per_atom": 52, "magnetic_order": "none"}, "run_times": {"this_property": ["Our DFT code, r²SCAN single point with Bader charges (28 atoms, 6×6×6 k-mesh): 22 s on 16 vCPUs (AMD EPYC)."]}}